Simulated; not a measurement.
{"formula": "BaAl2Ge2O8", "space_group": "C2/c", "property": "point defect", "of": {"defect": "Si on Al's site", "site": ["Al", "8f", 0.0769, 0.1308, 0.5255]}, "method": {"name": "r²SCAN supercell at one k-point, searched from several starting structures in PBEsol, corrected for its size, and set against HSE06's band edges", "program": "VASP 6.6.1, with our DFT code for the band edges and the permittivity, and pydefect 0.10.1 for the correction", "known_error": "Twenty donors' levels were 0.15 eV from measured ones on average, but the seven deeper than 0.1 eV were 0.4 off and the worst 1.4; formation energies were 0.5 eV off for Schottky and Frenkel pairs, nearly all in halides, and a like calculation of neutral oxygen vacancies was 0.8 eV off."}, "notes": ["The remaining notes are on the crystal's structure and ground state.", "A real form can lie above another if it is made at high pressure or temperature. DFT can also misrank two forms, as r²SCAN puts rutile above anatase, and hcp Co above bcc.", "The gap in r²SCAN is typically 20 to 30% too narrow, by our tests."], "caution": "Some of these results are doubtful; see the notes after them.", "structure": {"cell": {"a": 13.64, "b": 13.405, "c": 8.829, "beta": 100.95}, "sites": [["Ba", "8f", 0.1843, 0.2497, 0.2112], ["Al", "8f", 0.0769, 0.1308, 0.5255], ["Al", "8f", 0.1367, 0.4305, 0.8914], ["Ge", "8f", 0.0769, 0.3677, 0.5228], ["Ge", "8f", 0.1389, 0.0693, 0.8946], ["O", "8f", 0.0518, 0.3742, 0.9916], ["O", "8f", 0.0524, 0.1238, 0.9919], ["O", "8f", 0.1053, 0.2489, 0.4606], ["O", "8f", 0.1226, 0.4408, 0.3889], ["O", "8f", 0.1267, 0.059, 0.3921], ["O", "8f", 0.142, 0.1192, 0.7142], ["O", "8f", 0.1425, 0.3809, 0.7107], ["O", "8f", 0.249, 0.3826, 0.9987]], "relaxed_in": "r²SCAN", "starting_structure": "a measured one from the Crystallography Open Database"}, "values": {"host_band_gap_eV": 5.93, "stable_charges": null, "transition_levels": [{"charges": "+1/0", "above_valence_band_eV": null, "below_conduction_band_eV": null}, {"charges": "0/-1", "above_valence_band_eV": null, "below_conduction_band_eV": null}], "formation_energy_with_fermi_level_at_valence_band_top_eV": {"+1": -3.29, "0": null, "-1": 7.19}, "formation_energy_with_fermi_level_in_mid_gap_eV": -0.32, "growth_for_these_energies": {"favours_the_defect": "most", "chemical_potentials_from_elements_at_0_K_eV": {"Si": -3.87, "Al": -4.16}, "in_equilibrium_with": ["elemental Ge", "solid BaGe₄O₉ from the Materials Project", "solid BaGeO₃ from OQMD", "solid BaAl₂Si₂O₈ from the Materials Project"]}, "unpaired_electrons": {"+1": 0, "0": 1, "-1": 0}}, "ground_state": {"method": "r²SCAN", "program": "our DFT code", "energy_above_hull_meV_per_atom": 8, "magnetic_order": "none"}, "notes_on_the_results": {"notes": ["Charges from +1 to −1 were calculated, in a supercell of 104 atoms whose images lie 12.1 Å apart. There, at one mean-value k-point, away from Γ, VASP relaxed ten defect structures with PBEsol, and then, with r²SCAN, the best at each charge that the defect held. A relaxation stops, often at its first step in the second functional, once it is predicted to gain under 4 meV more in the first or 8 meV in the second, and that gain is counted. One that runs out of steps may have up to 50 meV left. The size correction (after Kumagai and Oba) uses a static permittivity of 6.1 to 9.1 by axis. Of two sites it is on the one that is lowest at a charge of +1, by 0.03 eV in PBEsol. Its other charges were started only there, and on another site its levels may differ.", "Aligned by the mean electrostatic potential, HSE06's valence-band top lies 0.84 eV below r²SCAN's, and its conduction-band bottom 0.32 eV above r²SCAN's, whose gap is 4.77 eV with the supercell's settings. Unless it is said below, a deep level stays put while those edges move, so its depth changes by that edge's shift.", "The charges' crossing (+1/−1) lies 5.24 eV above the valence-band top.", "At a charge of +1, it has 4 O at 1.63 Å, where Al had 4 O at 1.75 Å. At a charge of −1, it has 4 O at 1.61 to 1.65 Å, where Al had 4 O at 1.75 Å. At a charge of 0 the defect has the localised electron. 39% of its orbital is on one Ge, with 51% in all on three O nearby. The Ge's 4 bonds to O, of 1.73 to 1.81 Å, lengthen by between 0.07 and 0.27 Å. The Ge moves 0.33 Å relative to those neighbours.", "The following capture's numbers are only for information, and aren't settled, since the energy of one of its two charges isn't. At a charge of 0 the defect can capture a hole from the valence-band top, which frees 4.62 eV. The atoms then move, by 5.4 amu^½ Å in mass-weighted distance, and give 2.38 eV to phonons, so the emission peaks at 2.23 eV. Of that relaxation, 0.37 eV is the correction for the cell's size, mostly for the ions' polarisation beyond it. The motion and its forces are only those within the cell. By the forces that set off that motion, the phonons' mean energy is 56 meV, and so the Huang–Rhys factor is 42. That makes the band 0.86 eV wide at half its height in the cold, and 0.97 eV at 300 K. The two states' parabolas cross 0.52 eV up, which is the classical barrier to capture without light. Any error in HSE06's gap passes into these energies.", "At a charge of 0 the electron is loosely trapped. In our tests such ones came out up to 1.1 eV deeper than in HSE06, so that charge's energy and levels aren't settled.", "These numbers aren't settled, and are only for information. The charges that came out stable are +1, 0 and −1. With the Fermi level at the valence-band top, the formation energy came out at 1.33 eV at a charge of 0. A localised carrier's energy is from an orbital of the distorted cell without it, and moves with its band edge from r²SCAN to HSE06. Counted from the valence-band top, the runs put the level (+1/0) at 4.62 eV and the level (0/−1) at 5.86 eV.", "O₂ is taken as no richer than at 1000 K and 1 bar, and all else is at 0 K. With the Fermi level less than 3.29 eV above the valence-band top its energy is below zero, so it would form until it had pushed the Fermi level back.", "Only the nearest neighbours are listed, so longer bonds may be left out. HSE06 often makes so wide a gap too narrow, by a few tenths of an eV or, in the widest, by over 2 eV, so levels may lie further from one edge or both than is given, and one just inside the true gap may be missed. The edges' error also passes into the formation energies of charged states, and of those with a shallow or localised carrier.", "The remaining notes are on the crystal's structure and ground state.", "The crystal lies 8 meV per atom above another structure of this formula, one built by analogy with a form of BaAl₂Si₂O₈, in space group P2_1/c."]}, "run_times": {"this_property": ["Our DFT code, r²SCAN single point (52 atoms, 12 k-points): 11 s on 16 vCPUs (AMD EPYC).", "Our DFT code, HSE06 single point (52 atoms, 8 k-points): 2.9 min on 32 vCPUs (AMD EPYC).", "Our DFT code, r²SCAN single point with band energies (52 atoms, 30 k-points, bands at 4 k-points): 19 s on 16 vCPUs (AMD EPYC).", "Our DFT code, r²SCAN DFPT Γ-point phonons, permittivity and Born charges with their ground state (52 atoms, 12 k-points, further k-points of its own for the field's response): 3.9 min on 16 vCPUs (AMD EPYC).", "pydefect, finite-size charge corrections, 17 runs: 2 to 3 s each on 4 vCPUs (Intel Xeon), summing to 36 s.", "Its runs, timed or not, include those on the perfect crystal, and any on an element, but not those behind its hull of competing phases."]}}